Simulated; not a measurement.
{"formula": "La2Cu2O2TeSe", "space_group": "P4mm", "property": "Pockels effect", "method": {"name": "r²SCAN perturbation theory for χ⁽²⁾, the Raman tensors, the Born charges and the vibrations at Γ, in a clamped cell at 0 K and at low optical frequency", "program": "The DFT code, with our own scripts for combining those by Veithen, Gonze and Ghosez's formula", "known_error": "In our tests on ten bulk crystals with gaps over 1.5 eV in r²SCAN, a main entry was typically 16% from the measured one and 0.6 to 1.3 times it, but three or four times off against films of AlN and GaN, and other entries were rougher."}, "notes": ["r is in Voigt's notation, with x, y and z along a, b and c. Symmetry gives the entries that aren't listed, and all change sign in the inverted crystal.", "Each largest value is over all polarisations of the light and directions of the field. The field's sense, which isn't given, is the one that makes r positive, and its parts' signs follow that.", "A field E changes the refractive index n by −n³rE/2.", "Copper's filled 3d levels lie too high in r²SCAN, which often makes the gap far too narrow, so the electrons' response may be several times too large.", "The values leave out spin–orbit coupling.", "The remaining notes are on the crystal's structure and ground state.", "r²SCAN binds monovalent Cu in oxides too weakly against divalent Cu and the metal, by about 0.1 eV for each Cu atom in our test against measurement. So it makes Cu₂O unstable against CuO and Cu, though the real one is stable.", "r²SCAN puts Cu's and Ag's filled d levels too high, so such a compound's gap is typically 0.6 to 1.1 eV too narrow, and can close.", "With spin–orbit coupling a gap in r²SCAN is usually too narrow, so it needn't be nearer the real one than the gap without."], "structure": {"cell": {"a": 4.117, "c": 9.111}, "sites": [["La", "1a", 0, 0, 0], ["La", "1b", 0.5, 0.5, 0.2658], ["Cu", "2c", 0.5, 0, 0.6597], ["O", "2c", 0.5, 0, 0.134], ["Te", "1a", 0, 0, 0.4768], ["Se", "1b", 0.5, 0.5, 0.8172]], "relaxed_in": "r²SCAN", "starting_structure": "a calculated one from the Open Quantum Materials Database"}, "values": {"largest_r_pm_per_V": 0.99, "largest_n3r_pm_per_V": 19.3, "largest_n3r_over_the_permittivity_along_the_field_pm_per_V": 0.97, "of_the_largest_r": {"light_polarised": "at θ = 33° from z, at any φ", "field": "at θ = 61° from z and at the light's φ", "electrons_part_pm_per_V": -0.09, "ions_part_pm_per_V": 1.09, "clamped_permittivity_along_the_field": 20.0, "vibrations_that_give_most": [{"frequency_cm-1": 29, "part_pm_per_V": 0.73, "kinetic_energy": "65% on Cu, 17% on Se and 16% on Te"}, {"frequency_cm-1": 115, "part_pm_per_V": 0.17, "kinetic_energy": "36% on Cu, 27% on Te, 25% on La and 12% on Se"}]}, "of_the_largest_n3r": {"light_polarised": "at θ = 44° from z, at any φ", "field": "at θ = 79° from z and at the light's φ", "refractive_index": 2.708, "r_pm_per_V": 0.97, "electrons_part_pm_per_V": -0.2, "ions_part_pm_per_V": 1.17, "vibrations_that_give_most": [{"frequency_cm-1": 29, "part_pm_per_V": 0.91, "kinetic_energy": "65% on Cu, 17% on Se and 16% on Te"}, {"frequency_cm-1": 115, "part_pm_per_V": 0.2, "kinetic_energy": "36% on Cu, 27% on Te, 25% on La and 12% on Se"}]}, "of_the_largest_n3r_over_the_permittivity": {"light_polarised": "along c", "field": "along c", "refractive_index": 2.613, "r_pm_per_V": 0.94, "electrons_part_pm_per_V": 0.29, "ions_part_pm_per_V": 0.65, "clamped_permittivity_along_the_field": 17.3, "vibrations_that_give_most": [{"frequency_cm-1": 83, "part_pm_per_V": 0.42, "kinetic_energy": "50% on La, 23% on Cu and 18% on Te"}, {"frequency_cm-1": 156, "part_pm_per_V": 0.25, "kinetic_energy": "69% on Se, 17% on Te and 11% on La"}]}, "r_pm_per_V": {"r51": 0.96, "r33": 0.94, "r13": -0.64}, "electrons_parts_pm_per_V": {"r51": -0.21, "r33": 0.29, "r13": -0.18}, "ions_parts_pm_per_V": {"r51": 1.17, "r33": 0.65, "r13": -0.45}, "refractive_indices_for_light_polarised": {"across c": 2.822, "along c": 2.613}}, "ground_state": {"method": "r²SCAN", "program": "dft", "energy_above_hull_meV_per_atom": 9, "magnetic_order": "none"}, "notes_on_the_results": {"notes": ["The electrons' response keeps r²SCAN's own gap, which is about 1.6 eV on its k-mesh, though a mesh can miss the band edges. The cell is clamped, as above its acoustic resonances, so the part that a piezoelectric strain adds is left out.", "An assumed error of 0.06 eV/Å² in the force constants could change the largest r by about 0.21 pm/V.", "An assumed error of 0.06 eV/Å² in the force constants could change the r in the largest n³r by about 0.26 pm/V."]}, "run_times": {"this_property": ["r²SCAN DFPT Raman tensors and χ⁽²⁾ with their ground state (8 atoms, 108 k-points, 500-point k-mesh for the density and further k-points of its own for the field's response): 2.6 min on 16 vCPUs (AMD EPYC).", "r²SCAN DFPT Γ-point phonons, permittivity and Born charges with their ground state (8 atoms, 100 k-points, 324-point k-mesh for the density and further k-points of its own for the field's response): 38 s on 16 vCPUs (AMD EPYC).", "Together these used 51 vCPU-minutes."]}}